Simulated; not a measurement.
{"property": "migration barrier of a dopant or an impurity", "host": "GaN", "host_structure": "wurtzite", "guest": "Ru", "defect": "interstitial Ru", "charge": 2, "unpaired_electrons": 0, "choice_of_charge": "A rough first look in r²SCAN tried the charges +4, +3, +2 and +1. This one was taken as the lowest of those over part of the gap. It needn't be the stable one at a given Fermi level.", "definition": "The highest point of the lowest path that was found on which the guest can travel without end in at least one direction, counted from the defect's lowest form (a form is a relaxed local minimum), at a fixed charge and spin. As for diffusion in equilibrium, the path needn't pass through that form, though a guest that starts there has to get out of it first. The guest may take a host atom's site while that atom stays beside it (within 3.3 Å for the lowest form, unless the path has a lower one, and about 4.7 Å on the way, or 0.3 Å more in the larger cell). It leaves out the energy to form the defect, and any trapping at others.", "method": "Plane-wave PAW DFT in our DFT code, on the host's r²SCAN lattice, with the supercell fixed and all atoms free. Forms were relaxed from many starts and joined by climbing-image elastic bands, in r²SCAN at 420 eV, in 96 sites with one mean-value k-point. The search then went on from its low forms and hops in 300 sites with one mean-value k-point. In all it took 227 relaxations and 170 bands in r²SCAN. r²SCAN's barrier is from single points on the deciding structures, at 520 eV with 2×2×2 k-points. HSE06's adds to each of those the change from r²SCAN to HSE06 in the 96-site cell, where both relaxed the forms and the bands. HSE06 had no search of its own. The barrier has no spin polarisation. Single points at 420 eV, with the searches' k-points, then tested the lowest form and the highest saddle against r²SCAN's triplet and, if that lay under 2.5 eV above, against a start with opposite spins. Warnings about magnetism can come from those. A charged cell has a uniform background, and no correction, which would nearly cancel in a barrier. There is no zero-point, thermal, spin–orbit or added dispersion term.", "known_errors": "Against measured barriers of interstitials, r²SCAN missed 13 in covalent semiconductors, mostly silicon, by 0.11 eV on average (at worst 0.75 too low); 5 of H, Li and He in TiO₂, SnO₂ and In₂O₃ by 0.42 eV on average (at worst 1.15 too low); and 10 loosely measured ones, most in nitrides, by 0.43 eV on average (at worst 1.15 too low). HSE06 did about as well. None was of a halogen or in HfO₂, ZrO₂ or Al₂O₃, and a measured barrier can include trapping or be along a harder direction. The search can miss a lower form or path. A second one, with other random starts and twice the effort, moved 3 of 97 barriers by over 0.1 eV. VASP, on the same structures, came within 0.02 eV of 18 r²SCAN barriers of closed-shell defects in hosts with a gap, on average, and 0.11 at worst.", "doubts": ["Some of these results are doubtful; see the notes after them."], "migration_barrier_eV": {"r2SCAN": 2.56, "HSE06": 2.81}, "r2SCAN_barrier_is_for_travel": "within the (0 0 1) plane", "directions": {"about": "These are r²SCAN's as relaxed, and those by extent count from form A. Directions and planes are in the conventional cell, and stand for their equivalents, which together may span more dimensions than one path does. All but the lowest had a lighter search, and so are upper bounds.", "r2SCAN_barriers_by_extent_of_travel_eV": {"within the (0 0 1) plane": 2.57, "in all three dimensions": 3.0}}, "path": {"about": "Structures and energies here are r²SCAN's as relaxed, before the final single points, and energies count from form A. A letter stands for all of a form's copies by symmetry, and a hop may be taken either way. Up to five of the lowest forms are listed, with those on the path. Other atoms than those named may lie well off their sites.", "forms": {"A": {"r2SCAN_energy_eV": 0.0, "is": "Ru between the sites. Nearest to the guest are 6 N at 2.21 to 2.25 Å, 3 Ga at 2.29 Å and at least 3 Ga at 2.73 Å."}, "B": {"r2SCAN_energy_eV": 1.49, "is": "Ru between the sites. Nearest to the guest are 1 N at 1.77 Å and 2 N at 2.13 Å."}, "C": {"r2SCAN_energy_eV": 1.52, "is": "Ru between the sites. Nearest to the guest are 3 N at 1.95 Å and 3 Ga at 2.37 to 2.39 Å."}, "D": {"r2SCAN_energy_eV": 1.9, "is": "Ru between the sites. Nearest to the guest are 1 N at 1.68 Å."}, "E": {"r2SCAN_energy_eV": 2.04, "is": "Ru 0.6 Å from a site of Ga, with a displaced Ga atom 2.3 Å from it. Nearest to the guest are 3 N at 1.91 to 1.95 Å and 1 Ga at 2.27 Å."}}, "hops": [{"hop": 1, "between": ["A", "A"], "largest_moves": "Ru by 3.2 Å", "r2SCAN_energies_along_it_eV": [0.0, 1.26, 1.91, 2.57, 1.91, 1.22, 0.0], "is_the_highest": true, "its_moments_or_occupations_change_on_the_way": true}], "a_sequence_of_hops_that_repeats": [1], "at_the_highest_saddle": "Nearest to the guest are 1 N at 1.75 Å."}, "other_spins_with_energies_over_this_lowest_form": [{"unpaired_electrons": 2, "lowest_form_eV": {"r2SCAN": 1.35, "HSE06": 1.5}, "top_of_its_path_eV": {"r2SCAN": 2.25, "HSE06": 2.46}}], "r2SCAN_as_relaxed_by_sites_in_the_supercell_eV": {"96": 2.6, "300": 2.57, "96, for the larger cell's form and saddle": 2.58}, "structures": {"about": "The cells are the host's r²SCAN ones. The atoms are those within 4.5 Å of the guest, in Å from it, as r²SCAN relaxed them. The saddle needn't lie beside the lowest form.", "space_group": "P6_3mc (186)", "conventional_cell_ang": [[3.183, 0.0, 0.0], [-1.591, 2.757, 0.0], [0.0, 0.0, 5.183]], "supercell_ang": [[0.0, 0.0, 15.55], [15.915, 0.0, 0.0], [-7.957, 13.783, 0.0]], "lowest_form": ["Ru 0.00 0.00 0.00", "N 0.00 1.82 1.24", "N 1.58 -0.91 1.24", "N -1.58 -0.91 1.24", "N 0.00 -1.83 -1.32", "N 1.58 0.92 -1.32", "N -1.58 0.91 -1.32", "Ga 1.85 -1.07 -0.84", "Ga -1.85 -1.07 -0.83", "Ga 0.00 2.13 -0.84", "Ga 0.00 -1.91 1.95", "Ga 1.66 0.96 1.95", "Ga -1.66 0.96 1.95", "Ga 0.00 -3.70 -0.69", "Ga 3.20 1.85 -0.69", "Ga -3.21 1.85 -0.69", "Ga 0.00 -1.84 -3.32", "Ga 1.59 0.92 -3.32", "Ga -1.59 0.92 -3.32", "N 0.00 -3.70 1.25", "N 3.20 1.85 1.25", "N -3.20 1.85 1.25", "N 3.34 -1.93 -1.42", "N -3.34 -1.93 -1.42", "N 0.00 3.86 -1.42", "Ga 3.21 -1.85 1.88", "Ga 0.00 3.71 1.88", "Ga -3.21 -1.86 1.89", "N 1.60 0.92 3.87", "N -1.60 0.92 3.87", "N 0.00 -1.84 3.87", "N 1.60 -0.92 -3.92", "N -1.60 -0.92 -3.92", "N 0.00 1.85 -3.92"], "highest_saddle": ["Ru 0.00 0.00 0.00", "N 1.33 0.78 0.82", "Ga -1.31 -0.75 1.71", "N -0.72 -0.41 -2.15", "N -0.70 -2.16 0.48", "N -2.22 0.48 0.48", "Ga 1.04 0.61 -2.01", "Ga -0.67 -2.27 -1.54", "Ga -2.30 0.56 -1.54", "Ga 2.74 -0.44 1.23", "Ga 0.99 2.61 1.23", "N 2.55 -2.21 0.50", "N -0.64 3.33 0.50", "Ga 0.95 -3.10 1.15", "Ga -2.21 2.38 1.15", "N 2.62 -0.39 -2.20", "N 0.97 2.48 -2.20", "N -0.72 -0.41 3.39", "Ga 2.54 -2.19 -1.46", "Ga -0.64 3.30 -1.46", "N 0.95 -3.13 -2.09", "N -2.24 2.39 -2.09", "Ga 0.96 0.56 3.73", "N 2.56 -0.39 3.15", "N 0.93 2.42 3.15", "Ga -2.32 -3.21 1.12", "Ga -3.94 -0.40 1.12", "Ga -0.68 -0.39 -4.14", "N 4.20 0.55 0.48", "N 2.58 3.37 0.48", "N -2.27 -3.15 -2.10", "N -3.87 -0.38 -2.10", "Ga 4.16 0.56 -1.47", "Ga 2.56 3.33 -1.47", "N -3.86 -2.22 0.49"]}, "notes_on_the_results": {"doubts": ["At the highest saddle the closed shell isn't the lowest electronic state. With opposite spins free to part, and no net moment, a single point is lower in r²SCAN by 0.13 eV; in HSE06, on r²SCAN's structure in the smaller cell, by 0.09 eV; in HSE06, at its own highest saddle in the smaller cell, by 0.09 eV. In r²SCAN a state with two unpaired electrons is 0.10 eV lower than the closed shell. The barrier as calculated is the closed shell's, and so may be too high.", "If the spin changes on the way, to 2 unpaired electrons, the barrier in r²SCAN could be as low as 2.25 eV. The crossing between the spins wasn't calculated.", "If the spin changes on the way, to 2 unpaired electrons, the barrier in HSE06 could be as low as 2.46 eV. The crossing between the spins wasn't calculated."]}, "warnings_in_any_run_including_those_set_aside": {"cutoff_below_recommended": "The cutoff of 420 eV is below the recommended 500 eV.", "changed_orbitals": "An atom's p, d or f electrons moved to other orbitals or atoms between two SCF runs.", "neb_electronic_states": "The barrier may be based on energies from two different electronic states.", "neb_end_point": "The last end point is at least 1.373 eV higher than another geometry on the same side of the energy maximum, so the barrier from this end point is underestimated.", "changed_spin": "The magnetic moment of an atom or the cell changed by 0.3 Bohr magnetons between two SCF runs.", "barrier_in_doubt": "The path is highest at an end point, so it has no barrier, to the accuracy of force_tolerance.", "lost_moment": "An atom or the cell lost its initial magnetic moment."}, "run_times": ["a first look at one charge, with several r²SCAN relaxations side by side, in our DFT code (97 atoms): 514 s on 16 vCPUs (AMD EPYC).", "a stretch of the search, which is many r²SCAN relaxations and elastic bands, in our DFT code, 12 runs (97 to 301 atoms): 3,507 to 7,396 s each on 16 vCPUs (AMD EPYC).", "r²SCAN single point, in our DFT code, 7 runs (97 atoms): 21 to 35 s each on 16 vCPUs (AMD EPYC).", "r²SCAN single point, at the higher cutoff and on the finer mesh, in our DFT code, 8 runs (301 atoms): 473 to 1,350 s each on 16 vCPUs (AMD EPYC).", "relaxations in r²SCAN and then in HSE06, in our DFT code, 4 runs (97 atoms): 112 to 431 s each on 16 vCPUs (AMD EPYC).", "elastic bands in r²SCAN and then in HSE06, with their ends' relaxations, in our DFT code, 4 runs (97 atoms): 1,202 to 4,615 s each on 16 vCPUs (AMD EPYC).", "HSE06 single point, in our DFT code, 2 runs (97 atoms): 103 to 194 s each on 16 vCPUs (AMD EPYC).", "r²SCAN single points that test a closed shell against spin-polarised states, in our DFT code (301 atoms): 1,247 s on 16 vCPUs (AMD EPYC).", "r²SCAN and HSE06 single points that test a closed shell against spin-polarised states, in our DFT code, 2 runs (97 atoms): 497 to 605 s each on 16 vCPUs (AMD EPYC).", "a stretch of the search, which is many r²SCAN relaxations and elastic bands, in our DFT code, 4 runs (301 atoms): 5,058 to 15,359 s each on 32 vCPUs (AMD EPYC).", "r²SCAN single point, at the higher cutoff and on the finer mesh, in our DFT code (301 atoms): 730 s on 32 vCPUs (AMD EPYC)."]}